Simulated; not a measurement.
{"formula": "La8NiIr3Au4", "space_group": "R-3m", "property": "Bader charges", "method": {"name": "r²SCAN, with Bader's analysis of the density", "program": "our DFT code", "known_error": "In our tests on over 100 crystals, our DFT code's and VASP's mean charges of an element differed by 0.01 e in the median, and by about 0.3 e at most, in perchlorates, where our DFT code's match a calculation with all the electrons."}, "notes": ["A Bader charge is not an oxidation state: in a salt it's usually smaller, and in an alloy it also counts how the atoms share the space.", "Our own script averages the atoms' charges, and gives any maximum of the density on a bond between two like atoms of a non-metal or metalloid to those atoms.", "Electrons between the atoms, as in an electride, count as an atom's unless the density has a maximum there.", "The values leave out spin–orbit coupling."], "values": {"mean_charges_e": {"La": 1.45, "Ni": -1.36, "Ir": -1.82, "Au": -1.2}, "mean_basin_volumes_Å3": {"La": 22.9, "Ni": 26.7, "Ir": 32.0, "Au": 34.6}}, "structure": {"cell": {"a": 8.44, "c": 21.617}, "sites": [["La", "6c", 0, 0, 0.26], ["La", "18h", 0.1654, 0.8346, 0.5936], ["Ni", "3a", 0, 0, 0], ["Ir", "9e", 0.5, 0, 0], ["Au", "3b", 0, 0, 0.5], ["Au", "9d", 0.5, 0, 0.5]], "relaxed_in": "r²SCAN", "starting_structure": "a calculated one from the Alexandria database"}, "ground_state": {"method": "r²SCAN", "program": "our DFT code", "energy_above_hull_meV_per_atom": 52, "magnetic_order": "none"}, "run_times": {"this_property": ["Our DFT code, r²SCAN single point with Bader charges (16 atoms, 8×8×8 k-mesh): 22 s on 16 vCPUs (AMD EPYC)."]}}